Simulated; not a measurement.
{"formula": "KHgMnBr5", "space_group": "C2/c", "property": "magnetic ground state among collinear orders", "method": {"name": "r²SCAN+U+rVV10 (U = 1.7 eV on Mn)", "program": "dft", "known_error": "On oxides and halides with a U in our tests, it told rightly whether a magnet has a net moment or is an antiferromagnet in 158 of 184, missed measured ordered moments by 0.3 μB on average, and gave an order to 10 of 11 that really have none. Its competing phases and elements may have used any of our builds. Put on one zero, their energies agreed within 0.13 meV per atom in nine of ten, but about one magnetic run in fifty ended in another state."}, "notes": ["The moments are spins alone, and a site's is that within a sphere whose radius is about 0.4 of its atom's shortest bond.", "The values with spin–orbit coupling rest on a further run, with no atom moved and the spins started along c. All the others leave it out.", "In our tests on five chlorides and bromides, the gap in r²SCAN with a U was up to 1.5 eV too narrow."], "caution": "Some of these results are doubtful; see the notes after them.", "values": {"magnetic_order": "antiferromagnetic", "kind_of_order_is_decided_in_this_method": true, "net_moment_μB_per_formula_unit": 0.0, "site_moments_μB": {"Mn": [4.41, -4.41]}, "with_spin_orbit": {"sizes_of_spin_moments_μB": {"Mn": 4.41}}, "without_it_on_the_same_k_points": {"sizes_of_spin_moments_μB": {"Mn": 4.41}}, "list_of_orders": [{"order": "the ground state's order (spins opposed in all of the Mn–Mn pairs at 5.58 Å and none at 6.61 Å)", "energy_meV_per_magnetic_atom": -2.3}, {"order": "spins opposed in half of the Mn–Mn pairs at 5.58 Å and half at 6.61 Å", "energy_meV_per_magnetic_atom": -1.9}, {"order": "spins opposed in all of the Mn–Mn pairs at 5.58 Å and half at 6.61 Å", "energy_meV_per_magnetic_atom": -1.5}, {"order": "spins opposed in none of the Mn–Mn pairs at 5.58 Å and all at 6.61 Å", "energy_meV_per_magnetic_atom": -1.4}, {"order": "parallel spins", "energy_meV_per_magnetic_atom": 0}]}, "structure": {"cell": {"a": 9.24, "b": 12.504, "c": 9.556, "beta": 111.1}, "sites": [["K", "4e", 0, 0.3576, 0.25], ["Hg", "4a", 0, 0, 0], ["Mn", "4e", 0, 0.6826, 0.25], ["Br", "4e", 0, 0.0907, 0.25], ["Br", "8f", 0.1338, 0.2045, 0.618], ["Br", "8f", 0.1786, 0.4318, 0.9573]], "relaxed_in": "r²SCAN+U+rVV10 (U = 1.7 eV on Mn)", "starting_structure": "a calculated one from the Alexandria database"}, "ground_state": {"method": "r²SCAN+U+rVV10", "program": "dft", "energy_above_hull_meV_per_atom": 62}, "notes_on_the_results": {"notes": ["By their coarse meshes of k-points, the list's energies can be several meV off.", "Spins are opposed in all of the Mn–Mn pairs at 5.58 Å and in none at 6.61 Å. The spins form alternating (100) layers, 4.3 Å apart.", "This is the lowest state found from nine collinear starts. The list's distances and energies, per Mn, are from rougher runs with fewer k-points, on the structure relaxed from parallel spins. With the full k-points, and relaxed only where that promised a gain, this state lies 2.2 meV per Mn below parallel spins. Relaxing this order promised next to no gain, so its structure is the one to which the parallel start relaxed. The list leaves out further states, from −1.3 up."]}}